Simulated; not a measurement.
{"formula": "LiLa(CO3)2", "space_group": "C2/c", "property": "orbital make-up of the electronic states", "method": {"name": "r²SCAN, with Löwdin's projections of the states", "program": "our DFT code", "known_error": "In our tests on 61 crystals, our DFT code and VASP agreed within 0.05 eV on a centre and 1 point on a share nine times in ten, but another choice of orbitals often changes a share by 10 to 60% of itself, and typically moves a centre by 0.1 eV, or by 0.3 for an early metal's d and 0.7 for a metal's p."}, "notes": ["Our DFT code projects the states on free atoms' orbitals, made orthogonal by Löwdin's method, and our own script averages over energy, so counts and shares are approximate.", "A shell's centre is the mean energy of the middle 80% of its filled states, over all its element's atoms, and its marks are the means around their 10% and 90% points. Its count includes its share of the bonds, so a formally empty shell has one too.", "What a shell has below the lowest energy that is counted, as in the 2s bands of N, O and F, is left out, so its count can be short.", "Energies are from the valence-band top, and states are counted down to −12 eV. A shell may have gaps between its marks, so its centre is a mean and needn't be a level. Weight in a distant band can pull a mark far out, and the centre too.", "The shares of the highest filled and the lowest empty state are means over any states that are degenerate with them. Those within 0.3 eV can differ, since a flatter band nearby can outweigh that state.", "The rest of the states lies in shells that aren't named, such as most elements' outer s, or in no orbital, as between the atoms. Most metals' empty p shells aren't projected on, so their neighbours' counts and shares take in part of that weight.", "The d shell of La is wide enough to take in part of the neighbours' states, so its weight in the filled states can be too high.", "The f shell of La is empty in the free atom, so its count is mixed in from other states, and its weight in the filled states depends much on the projection.", "r²SCAN puts the empty f levels of La too low, so their share of the lowest empty states can be too high.", "The remaining notes are on the crystal's structure and ground state.", "The gap in r²SCAN is typically 20 to 30% too narrow, by our tests."], "structure": {"cell": {"a": 10.175, "b": 7.874, "c": 6.884, "beta": 124.78}, "sites": [["Li", "4e", 0, 0.2475, 0.25], ["La", "4e", 0, 0.8053, 0.25], ["C", "8f", 0.2321, 0.4425, 0.6273], ["O", "8f", 0.1211, 0.0852, 0.1961], ["O", "8f", 0.1237, 0.3308, 0.5592], ["O", "8f", 0.2029, 0.4147, 0.0211]], "relaxed_in": "r²SCAN", "starting_structure": "a calculated one from the Materials Project"}, "values": {"filled_shells": {"La 5d": {"electrons_per_atom": 1.1, "centre_eV": -3.78, "lower_mark_eV": -7.4, "upper_mark_eV": -0.9}, "La 4f": {"electrons_per_atom": 0.2, "centre_eV": -2.27, "lower_mark_eV": -6.4, "upper_mark_eV": -0.3}, "C 2p": {"electrons_per_atom": 1.4, "centre_eV": -5.82, "lower_mark_eV": -6.4, "upper_mark_eV": -5.1}, "O 2p": {"electrons_per_atom": 4.7, "centre_eV": -2.95, "lower_mark_eV": -6.8, "upper_mark_eV": -0.6}}, "shares_within_0.3_eV_of_the_valence_band_top_percent": {"O 2p": 96, "La 5d": 2, "La 4f": 1, "the rest": 1}, "shares_within_0.3_eV_of_the_conduction_band_bottom_percent": {"La 4f": 95, "La 5d": 2, "C 2p": 2, "O 2p": 1}, "shares_of_the_highest_filled_state_percent": {"O 2p": 97, "La 4f": 2, "the rest": 1}, "shares_of_the_lowest_empty_state_percent": {"La 4f": 87, "C 2p": 8, "O 2p": 3, "La 5d": 1, "the rest": 1}}, "ground_state": {"method": "r²SCAN", "program": "our DFT code", "energy_above_hull_meV_per_atom": 0, "magnetic_order": "none"}, "run_times": {"this_property": ["Our DFT code, r²SCAN single point with density of states (20 atoms, 5×5×5 k-mesh, 10×10×10 k-mesh for the density of states): 36 s on 16 vCPUs (AMD EPYC)."]}}